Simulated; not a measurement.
{"formula": "C4H12N2O6V2", "space_group": "P2_1/c", "property": "spin–orbit splittings at the band edges", "method": {"name": "r²SCAN with spin–orbit coupling", "program": "dft", "known_error": "In our tests on 11 semiconductors with no atom heavier than tellurium, r²SCAN's split-off energies were typically 5% under the measured ones (in Carrier and Wei, arXiv:cond-mat/0403409), while its gaps are usually too narrow, and its spin splittings have had only one test against measurement (Sakano et al., arXiv:1205.3005)."}, "notes": ["The bands, and so the gap, were made self-consistent with spin–orbit coupling, with no atom moved.", "The crystal has an inversion, which with time reversal keeps every level twofold, so no band's spins are split.", "Coordinates of k are in the reciprocal axes of the conventional cell.", "The remaining notes are on the crystal's structure and ground state.", "In our tests on oxides, the gap in r²SCAN with a U missed measured ones by 0.5 eV on average, and was about as often too wide as too narrow."], "values": {"r²SCAN_gap_without_the_coupling_eV": 3.67, "r²SCAN_gap_with_the_coupling_eV": 3.67, "valence_top_at": "Γ", "conduction_bottom_at": "zone-boundary point k = (0.5, 0, 0)", "valence_spin_splitting_meV": 0, "valence_spin_splitting_coefficient_α_eV_Å": 0, "conduction_spin_splitting_meV": 0, "conduction_spin_splitting_coefficient_α_eV_Å": 0}, "structure": {"cell": {"a": 6.004, "b": 14.129, "c": 5.482, "beta": 101.82}, "sites": [["N", "4e", 0.1425, 0.0777, 0.4595], ["H", "4e", 0.0314, 0.6543, 0.808], ["H", "4e", 0.0431, 0.1111, 0.3013], ["H", "4e", 0.125, 0.0554, 0.8323], ["H", "4e", 0.2882, 0.1178, 0.5124], ["H", "4e", 0.2913, 0.5197, 0.7527], ["H", "4e", 0.3143, 0.5486, 0.0735], ["V", "4e", 0.4186, 0.6913, 0.4831], ["C", "4e", -0.0118, 0.5808, 0.8367], ["C", "4e", 0.2012, 0.5217, 0.9058], ["O", "4e", 0.1424, 0.6739, 0.3939], ["O", "4e", 0.4484, 0.1001, 0.0958], ["O", "4e", 0.5033, 0.2062, 0.681]], "relaxed_in": "r²SCAN+U+rVV10 (U = 1 eV on V)", "starting_structure": "a measured one from the Crystallography Open Database"}, "ground_state": {"method": "r²SCAN+U+rVV10", "program": "dft", "energy_above_hull_meV_per_atom": 138, "magnetic_order": "none"}, "notes_on_the_results": {"notes": ["Without the coupling, neither edge is a threefold level that lies clear of the other bands, so no split-off energy is given."]}, "run_times": {"this_property": ["r²SCAN single point (52 atoms, 20 k-points): 13 s on 4 vCPUs (AMD EPYC).", "r²SCAN single point (52 atoms, 96 k-points): 16 s on 16 vCPUs (AMD EPYC).", "r²SCAN single point with band energies, 2 runs (52 atoms, 20 k-points): 7 s (bands at 26 k-points) and 15 s (bands at 61 k-points) on 16 vCPUs (AMD EPYC).", "r²SCAN+SOC single point with band energies (52 atoms, 20 k-points, with a search for the band edges over many further k-points): 17 s on 16 vCPUs (AMD EPYC).", "Together these used 16 vCPU-minutes."]}}